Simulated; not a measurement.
{"formula": "NaSr3Gd(PO4)3F", "space_group": "P-3", "property": "lattice thermal conductivity", "of": {"temperature_K": 600}, "method": {"name": "the phonons' Boltzmann equation with three-phonon, four-phonon and isotope scattering but none by spins, and wave-like tunnelling between branches, on forces from r²SCAN", "program": "The DFT code, phono3py 4.13 and FourPhonon 1.3, with our own scripts for the force constants", "known_error": "In our test of r²SCAN near 300 K on 7 crystals with such strongly damped phonons, it was typically a factor of 1.4 from the measured value, and mostly too low. None of those was a metal or a magnet, or held hydrogen."}, "notes": ["The crystal is taken as perfectly ordered, and any mixing of its elements on one kind of site, as in a solid solution, would usually lower the conductivity, and greatly if their masses differ widely.", "The conductivity is a mean over directions, for the perfect lattice as it is at 0 K, whether or not that survives to this temperature.", "The force constants were fitted to the forces in 48 randomly displaced supercells, with Born charges found by perturbation theory with PBEsol, on the crystal as relaxed in that.", "The forces are those of the ferromagnetic state that was calculated, at 0 K. Heat that the spins carry is left out, and so is their scattering of phonons. That scattering would lower the lattice's part, above all where the spins are disordered. In our test at 300 K, MnF₂, MnO and MnTe, and NiO and Fe₂O₃ with a U, came out at 0.7 to 1.4 times their measured conductivities, but Cr₂O₃ at 3.4 times.", "The strongest bonds set the cubic forces' share, which says little of a loosely held atom.", "The carriers' medians are weighted by the heat that each mode carries, and that of the free path needn't be the product of the other two. These medians follow whichever modes still carry the heat, so more scattering can raise them.", "Branches are counted from the lowest at each wavevector.", "The phonons' mesh has 125 wavevectors, and a listed mode's share of the heat is that of all its equivalent wavevectors together. The modes nearest Γ also stand for the longer waves that the mesh misses, so their shares, and those of the lowest frequencies, depend on the mesh. The four-phonon rates are sampled at random, so the lifetime and share of a mode that is scattered mostly that way can be far off.", "Tunnelling between branches is in the conductivity, and is left out of the shares of the heat and of the medians.", "An element's sites are numbered in the order in which the structure lists them.", "The heat capacity and the diffusivity too are the vibrations' alone.", "Wavevectors q are in the reciprocal axes of the conventional cell.", "The remaining notes are on the crystal's structure and ground state.", "The gap in r²SCAN is typically 20 to 30% too narrow, by our tests.", "r²SCAN can choose the wrong magnetic order, or give one to a crystal that really has none."], "caution": "Some of these results are doubtful; see the notes after them.", "structure": {"cell": {"a": 9.553, "c": 7.138}, "sites": [["Na", "2d", "1/3", "2/3", 0.0237], ["Sr", "6g", 0.022, 0.2593, 0.2397], ["Gd", "2d", "1/3", "2/3", 0.5239], ["P", "6g", 0.0308, 0.4058, 0.7413], ["O", "6g", 0.0463, 0.3032, 0.8962], ["O", "6g", 0.1058, 0.3799, 0.5608], ["O", "6g", 0.1309, 0.5889, 0.7797], ["O", "6g", 0.1494, 0.6481, 0.2828], ["F", "2c", 0, 0, 0.2893]], "relaxed_in": "r²SCAN", "starting_structure": "a calculated one from the Materials Project"}, "values": {"conductivity_W_per_m_K": 0.98, "conductivity_by_axis_W_per_m_K": {"a": 0.96, "b": 0.96, "c": 1.0}, "isotopically_pure_conductivity_W_per_m_K": 0.98, "conductivity_in_100_nm_grains_W_per_m_K": 0.94, "conductivity_by_axis_within_one_100_nm_grain_W_per_m_K": {"a": 0.93, "b": 0.93, "c": 0.95}, "frequency_below_which_heat_is_carried_in_100_nm_grains_cm-1": {"50%": 53, "90%": 183}, "percent_of_heat_by_the_lowest_three_branches_in_100_nm_grains": 71, "lattice_thermal_diffusivity_mm2_per_s": 0.36, "isochoric_heat_capacity_MJ_per_m3_K": 2.74, "heat_carriers": {"median_free_path_nm": 6.1, "median_speed_km_per_s": 2.6, "median_lifetime_ps": 2.0, "percent_of_heat_capacity_that_carries_half_the_heat": 0.39}, "frequency_below_which_heat_is_carried_cm-1": {"50%": 49, "90%": 168}, "percent_of_heat_by_frequency_cm-1": {"0 to 50": 50, "50 to 100": 33, "100 to 150": 6, "150 to 200": 3, "200 to 250": 2, "250 to 300": 1, "300 to 350": 1, "350 to 400": 0, "400 to 450": 1, "over 450": 5}, "percent_of_heat_by_branch": {"1": 25, "2": 30, "3": 19, "4": 2, "5": 2, "6": 1, "7 to 126": 21}, "modes_that_carry_the_most_heat": [{"branch": 1, "at": "q = (1/5, 0, 0)", "equivalent_wavevectors": 6, "frequency_cm-1": 21, "speed_km_per_s": 2.6, "lifetime_ps": 8.4, "percent_of_heat": 8.0}, {"branch": 3, "at": "q = (1/5, 0, 0)", "equivalent_wavevectors": 6, "frequency_cm-1": 44, "speed_km_per_s": 5.1, "lifetime_ps": 2.1, "percent_of_heat": 7.2}, {"branch": 2, "at": "q = (1/5, 0, 0)", "equivalent_wavevectors": 6, "frequency_cm-1": 26, "speed_km_per_s": 3.1, "lifetime_ps": 5.3, "percent_of_heat": 7.0}, {"branch": 3, "at": "q = (0, 0, 1/5)", "equivalent_wavevectors": 2, "frequency_cm-1": 55, "speed_km_per_s": 5.4, "lifetime_ps": 3.4, "percent_of_heat": 6.1}, {"branch": 2, "at": "q = (1/5, 0, 1/5)", "equivalent_wavevectors": 6, "frequency_cm-1": 42, "speed_km_per_s": 3.2, "lifetime_ps": 3.5, "percent_of_heat": 4.9}, {"branch": 2, "at": "q = (0, 1/5, 1/5)", "equivalent_wavevectors": 6, "frequency_cm-1": 41, "speed_km_per_s": 3.1, "lifetime_ps": 3.0, "percent_of_heat": 4.1}, {"branch": 3, "at": "q = (0, 1/5, 1/5)", "equivalent_wavevectors": 6, "frequency_cm-1": 64, "speed_km_per_s": 4.3, "lifetime_ps": 1.4, "percent_of_heat": 3.6}, {"branch": 1, "at": "q = (0, 1/5, 1/5)", "equivalent_wavevectors": 6, "frequency_cm-1": 36, "speed_km_per_s": 3.0, "lifetime_ps": 2.5, "percent_of_heat": 3.1}], "heat_capacity_weighted_anharmonic_linewidth_percent_of_frequency": 7.6, "that_linewidth_without_four_phonon_scattering_percent": 4.8, "cubic_forces_at_classical_thermal_displacements_percent_of_harmonic": 19, "four_phonon_percent_of_heat_carrying_phonons_scattering": 21, "tunnelling_percent_of_conductivity": 56}, "ground_state": {"method": "r²SCAN", "program": "dft", "energy_above_hull_meV_per_atom": 0, "magnetic_order": "ferromagnetic", "kind_of_order_is_decided_in_this_method": false}, "notes_on_the_results": {"notes": ["The conductivity would be 14% higher without four-phonon scattering, and unchanged in the relaxation-time approximation.", "Our own correction for the longest sound waves, which phono3py's mesh samples poorly, gives 9% of the conductivity.", "The grains' walls are taken to scatter every phonon. The conductivity in grains includes 0.55 W/(m K) of tunnelling, which was calculated again with the walls' scattering added to the modes' widths. The values by axis within one grain include tunnelling.", "Tunnelling isn't calculated again for the mean values without four-phonon scattering and with one isotope of each element, but is held at 0.55 W/(m K).", "By the fitted force constants, the lowest optical mode at Γ is 60 cm⁻¹, with 60% of its kinetic energy on Sr and 24% on O (14% on O1); and the lowest mode of the waves that double the cell, at M, is 48 cm⁻¹, moving the atoms mostly along c, with 35% of its kinetic energy on Sr, 27% on O, 22% on Gd and 12% on P. A mode can be low because its atoms are heavy, so these shares needn't show which atom is held most loosely.", "At 600 K its phonons are strongly damped. Heat then also shifts their frequencies, which is left out, and can change the value by a third or more.", "A separate calculation of its harmonic spectrum, by frozen waves, found no imaginary mode at its own wavevectors.", "The remaining notes are on the crystal's structure and ground state.", "The magnetic order is undecided, since the lowest states are too close to rank with confidence."]}, "run_times": {"this_property": ["Drawing of randomly displaced supercells: 4 s on 4 vCPUs (AMD EPYC).", "r²SCAN single point, 52 runs (spin-polarised): from 23 s (126 atoms, 2 k-points) to 75 s (210 atoms, 2 k-points) on 16 vCPUs (AMD EPYC), summing to 41 min.", "PBEsol single point, 2 runs (42 atoms, spin-polarised): 11 s (24 k-points) and 22 s (96 k-points) on 16 vCPUs (AMD EPYC).", "PBEsol relaxation (42 atoms, 24 k-points, spin-polarised, 5 steps): 18 s on 16 vCPUs (AMD EPYC).", "PBEsol single point with band energies, 3 runs (42 atoms, 96 k-points, spin-polarised): from 30 s (bands at 26 k-points) to 43 s (bands at 38 k-points) on 16 vCPUs (AMD EPYC), summing to 1.8 min.", "PBEsol DFPT permittivity and Born charges with their ground state (42 atoms, 24 k-points, further k-points of its own for the field's response, spin-polarised): 97 s on 16 vCPUs (AMD EPYC).", "phono3py and FourPhonon, phonon Boltzmann transport with three-phonon scattering and randomly sampled four-phonon processes, after a fit of force constants to given forces (42 atoms, 125 three-phonon q-points): 17 min on 16 vCPUs (AMD EPYC).", "Together these used 17 vCPU-hours."]}}